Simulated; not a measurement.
{"formula": "CuZnPdO4", "space_group": "Imma", "property": "refractive index and optical absorption", "method": {"name": "r²SCAN by independent particles, moved to HSE06's gap, without excitons, local fields, phonons or spin–orbit coupling", "program": "dft", "known_error": "We have no test on magnets, and in our tests on 54 other crystals with direct gaps over 1.2 eV, it missed the refractive index measured below the gap by 3% on average."}, "notes": ["The onsets share the error of HSE06's gap. In our tests on nine magnetic oxides of copper, HSE06's gap was always wider than the measured one, by 1.4 eV on average.", "The remaining notes are on the crystal's structure and ground state.", "r²SCAN binds monovalent Cu in oxides too weakly against divalent Cu and the metal, by about 0.1 eV for each Cu atom in our test against measurement. So it makes Cu₂O unstable against CuO and Cu, though the real one is stable.", "r²SCAN can choose the wrong magnetic order, or give one to a crystal that really has none."], "caution": "Some of these results are doubtful; see the notes after them.", "values": {"refractive_index_at_long_wavelengths": 2.51, "electronic_permittivity": 6.28, "refractive_index_at_589_nm": 2.72, "refractive_index_at_589_nm_by_polarisation": {"along a": 2.68, "along b": 2.74, "along c": 2.74}, "birefringence_at_long_wavelengths": 0.068, "birefringence_at_589_nm": 0.06, "abbe_number": null, "onset_of_direct_absorption_at_1_per_μm_eV": 2.56, "onset_above_band_gap_eV": 0.61, "onset_of_direct_absorption_at_10_per_μm_eV": 3.04, "direct_absorption_at_589_nm_per_μm": 0, "efficiency_of_an_ideal_solar_cell_0.5_μm_thick_by_direct_absorption_percent": 10.6}, "structure": {"cell": {"a": 5.684, "b": 5.952, "c": 9.02}, "sites": [["Cu", "4c", 0.25, 0.25, 0.25], ["Zn", "4e", 0, 0.25, 0.6577], ["Pd", "4a", 0, 0, 0], ["O", "8h", 0, 0.0277, 0.2226], ["O", "8i", 0.2358, 0.25, 0.9856]], "relaxed_in": "r²SCAN", "starting_structure": "a calculated one from the Alexandria database"}, "ground_state": {"method": "r²SCAN", "program": "dft", "energy_above_hull_meV_per_atom": 1, "magnetic_order": "antiferromagnetic"}, "notes_on_the_results": {"notes": ["Every transition is moved up by 1.63 eV, which makes the least direct gap 2.15 eV, as in HSE06. The band gap in HSE06 is 1.95 eV, and without phonons nothing is absorbed between the two.", "The transition across r²SCAN's least direct gap is weak: its Kane energy 2|p|²/m is 0.01 eV, as a mean over polarisations (0.00 along a, 0.00 along b and 0.04 along c). The first transition at that point whose mean Kane energy is 1 eV or more lies 2.29 eV higher.", "Direct absorption that is under 1 per μm, but can still matter in a thick piece, begins at the least direct gap of 2.15 eV.", "Some polarisation reaches 1 per μm at 2.47 eV, and at 2.59 eV all of them do, a spread of 0.12 eV. By axis, it is first reached at 2.58 eV along a, 2.59 eV along b and 2.47 eV along c.", "Up to 9 eV, the mean ε₂, smoothed, has peaks of 7.7 at 4.6 eV, 7.9 at 5.7 eV and 7.1 at 6.5 eV.", "The mean index rises by 0.2491 from 656 to 486 nm, for an Abbe number of 6.9, which doesn't count, since the crystal absorbs at or near those wavelengths.", "Sunlight (AM1.5G) offers 15.8 mA/cm² above the band gap of 1.95 eV, of which a film 500 nm thick on a mirror, with no reflection at its front, absorbs 7.1 by direct transitions. With only the radiative loss of a perfect absorber with that gap, a film's efficiency would be 10.6%. That is as uncertain as the absorption near the edge.", "The shift exceeds the gap that it corrects, so the strength of the absorption near the edge is uncertain. Where that absorption is strong, the index is uncertain too, even at long wavelengths. In a magnet one shift for all transitions is crude, and those within an ion's own shell, which colour many such crystals, are missing. Its magnetic order, with its orbitals, has less symmetry than the given structure, and so adds to any difference between polarisations. Domains, or warmth, would average that part out.", "The order of its spins splits polarisations that the given structure makes alike, so the spread of the onsets is unsure, and the birefringence may owe something to that order.", "The remaining notes are on the crystal's structure and ground state.", "Without a U, the gap in r²SCAN of a compound with moments on an open d shell can be several times too narrow."]}, "run_times": {"this_property": ["HSE06 single point with band energies (28 atoms, 30 k-points, bands at 6 k-points, spin-polarised): 3.0 min on 16 vCPUs (AMD EPYC).", "r²SCAN single point with independent-particle optics, 2 runs (28 atoms, 288 k-points, spin-polarised): 3.8 min (1 k-point for the optics, 55 empty bands) and 70 min (92 empty bands) on 16 vCPUs (AMD EPYC).", "Together these used 20 vCPU-hours."]}}